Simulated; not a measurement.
{"formula": "Sc2ZrGa", "space_group": "P4/mmm", "property": "Bader charges", "method": {"name": "r²SCAN, with Bader's analysis of the density", "program": "our DFT code", "known_error": "In our tests on over 100 crystals, our DFT code's and VASP's mean charges of an element differed by 0.01 e in the median, and by about 0.3 e at most, in perchlorates, where our DFT code's match a calculation with all the electrons."}, "notes": ["A Bader charge is not an oxidation state: in a salt it's usually smaller, and in an alloy it also counts how the atoms share the space.", "Our own script averages the atoms' charges, and gives any maximum of the density on a bond between two like atoms of a non-metal or metalloid to those atoms.", "Electrons between the atoms, as in an electride, count as an atom's unless the density has a maximum there."], "values": {"mean_charges_e": {"Sc": 1.23, "Zr": -0.88, "Ga": -1.58}, "mean_basin_volumes_Å3": {"Sc": 13.5, "Zr": 31.1, "Ga": 27.2}}, "structure": {"cell": {"a": 3.268, "c": 7.993}, "sites": [["Sc", "2g", 0, 0, 0.2783], ["Zr", "1c", 0.5, 0.5, 0], ["Ga", "1d", 0.5, 0.5, 0.5]], "relaxed_in": "r²SCAN", "starting_structure": "a calculated one from the Alexandria database"}, "ground_state": {"method": "r²SCAN", "program": "our DFT code", "energy_above_hull_meV_per_atom": 75, "magnetic_order": "none"}, "run_times": {"this_property": ["Our DFT code, r²SCAN single point with Bader charges (4 atoms, 2,400 k-points): 16 s on 4 vCPUs (AMD EPYC)."]}}